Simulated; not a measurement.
{"formula": "Ba2Ga3Al4Si", "space_group": "P-4m2", "property": "optical response and colour of a metal", "method": {"name": "r²SCAN", "program": "dft", "known_error": "In our tests on 21 metals, its reflectance near 633 nm missed the measured one by 4 percentage points in the median, but by 19 to 28 in copper, TiN and AuAl₂, and in an earlier test by 38 in VN."}, "notes": ["The spectrum is that of independent particles, without local fields or spin–orbit coupling. The free electrons' damping isn't calculated, but taken as 0.1 eV. The transitions between bands are smeared by 0.1 eV, and their lifetimes, which would smooth peaks and dips, are left out.", "A reflectance is a flat surface's at normal incidence, and the colour is that of its mirror reflection in daylight. They and ε are means over polarisations. The film is free-standing and has that mean ε, and the sunlight is AM1.5G. The sphere is far smaller than the wavelength, and a value for a range is a mean over photon energy.", "The lowest plasmon is taken as the first energy at which ε₁ rises through zero with an ε₂ under 2, or under 5 if that zero is sharp. The strongest peak of energy loss can lie far higher. Over 8 eV ε₁ often grazes zero, so the plasmon can be many eV wide, and another zero could have counted. Its energy hasn't been tested against measurement."], "values": {"unscreened_plasma_energy_of_free_electrons_eV": 4.61, "least_unscreened_plasma_energy_over_polarisations_eV": 1.67, "polarisation_of_plasmon_and_onset": "across c", "lowest_plasmon_eV": 12.19, "interband_onset_eV": null, "reflectance_percent": {"450 nm": 62, "550 nm": 60, "633 nm": 57, "650 nm": 56}, "permittivity_at_633_nm": {"ε1": 6.3, "ε2": 29}, "interband_ε2": {"0.5 eV": 34, "0.75 eV": 22, "1 eV": 21, "1.25 eV": 19, "1.5 eV": 22, "2 eV": 29, "3 eV": 18, "5 eV": 5.4}, "colour_CIELAB": {"L*": 82, "a*": -1, "b*": -2, "C*": 2}, "sunlight_absorbed_by_an_opaque_piece_percent": 40, "daylight_through_a_10_nm_film_percent": 14, "width_of_hyperbolic_range_eV": 0.2, "absorption_of_a_small_sphere_in_water_um2_per_um3": {"400 to 700 nm": 11, "700 to 1350 nm": 4.8}, "mean_interband_ε2_from_800_to_2500_nm": 22}, "structure": {"cell": {"a": 4.568, "c": 10.775}, "sites": [["Ba", "2g", 0, 0.5, 0.2454], ["Ga", "1a", 0, 0, 0], ["Ga", "2g", 0, 0.5, 0.632], ["Al", "1c", 0.5, 0.5, 0.5], ["Al", "1d", 0, 0, 0.5], ["Al", "2g", 0, 0.5, 0.8781], ["Si", "1b", 0.5, 0.5, 0]], "relaxed_in": "r²SCAN", "starting_structure": "a calculated one from the Alexandria database"}, "ground_state": {"method": "r²SCAN", "program": "dft", "energy_above_hull_meV_per_atom": 40, "magnetic_order": "none"}, "notes_on_the_results": {"notes": ["The free electrons' plasma energy is 4.61 eV (5.5 across c and 1.7 along c). The plasmon is given for light polarised across c, where the crystal conducts best. That polarisation's ε₁ first rises through zero at 1.48 eV, but with an ε₂ of 19 that is too damped to count as a plasmon. The lowest zero that is sharp, or has little loss, is the plasmon at 12.19 eV.", "Up to 8 eV, the mean ε₂ of the transitions between bands has a local peak of 30 at 2.1 eV. For light polarised across c, the ε₂ of the transitions between bands is already over 1 at 0.3 eV, the lowest energy that is looked at, so no onset is given. A clear window, in which it stays under 1 just above the plasmon, is looked for only where the plasmon lies under 5 eV.", "The absorption of a small sphere of it in water has no strong, clear peak between 0.5 and 5 eV, but rises to 80 μm² per μm³ by 5 eV. The sphere's plasmon needs ε₁ near −3.5 and a small ε₂.", "From 0.62 eV to 0.82 eV the crystal is hyperbolic: ε₁ is negative for one polarisation and positive for another, and in both larger in size than ε₂. The loss matters least at 0.72 eV, where ε is −46 + 34i across c and 19 + 14i along c. Its lower end is set by the positive ε₁, and just beyond it ε is 17 + 17i along c. Its upper end is set by the negative ε₁, and just beyond it ε is −30 + 31i across c."]}, "run_times": {"this_property": ["r²SCAN single point with independent-particle optics (10 atoms, 256 k-points, 128-point k-mesh for the optics, 113 bands, k·p interpolation between the k-points): 1.7 min on 4 vCPUs (Intel Xeon)."]}}